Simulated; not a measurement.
{"formula": "TmPO4", "space_group": "I4_1/amd", "property": "relaxed structure and ground state", "method": {"name": "optB88-vdW", "program": "VASP 6.6.1", "in_general": "The crystal is relaxed with density functional theory in VASP, a plane-wave PAW code, using optB88-vdW, a nonlocal van der Waals functional, with spin. DFT starts from a learned potential's guess (PET-MAD or PET-OMat) where that lies near the starting structure, and from the starting structure too where the guess goes far. A few collinear magnetic orders are tried wherever a moment survives, and the relaxation keeps the starting symmetry unless such an order lowers it. All this is at 0 K, for perfectly ordered crystals, without zero-point energy, spin–orbit coupling or a Hubbard U. VASP gives the energies, forces and stresses, and our own optimiser moves the atoms and the cell, with the stress corrected for the finite cutoff.", "caveats": ["Holding 4f in the core can leave false steps in formation energy against La and Lu, which keep it in the valence. We haven't measured them in optB88-vdW. A frozen 4f shell overstates the lanthanides' contraction. In our r²SCAN tests against measured cells, insulators' volumes were typically 2% too large with Pr or Nd and 1 to 2% too small with Dy to Tm, against 0.5% too large with Y, La or Lu.", "Our PAW files hold the 4f electrons of Tm in the core, as those of a trivalent ion, so its 4f moments and levels are left out unless a method treats that shell by name."]}, "notes": ["Tm is calculated as trivalent, with its 4f electrons held in the core, so their moment and levels are left out.", "Holding 4f in the core can leave false steps in formation energy against La and Lu, which keep it in the valence. We haven't measured them in optB88-vdW. A frozen 4f shell overstates the lanthanides' contraction. In our r²SCAN tests against measured cells, insulators' volumes were typically 2% too large with Pr or Nd and 1 to 2% too small with Dy to Tm, against 0.5% too large with Y, La or Lu."], "values": {"volume_Å3_per_atom": 11.67, "density_g_per_cm3": 6.26, "formation_energy_eV_per_atom": -3.264, "band_gap_eV": 6.07, "least_direct_gap_eV": 6.07, "magnetic_order_without_4f_moments": "none"}, "structure": {"origin_choice": 2, "cell": {"a": 6.832, "c": 5.999}, "sites": [["Tm", "4a", 0, 0.75, 0.125], ["P", "4b", 0, 0.25, 0.375], ["O", "16h", 0, 0.0732, 0.2126]], "relaxed_in": "optB88-vdW", "starting_structure": "a measured one from the Crystallography Open Database", "before_relaxation": {"space_group": "I4_1/amd", "origin_choice": 2, "cell": {"a": 6.829, "c": 5.98}, "sites": [["Tm", "4a", 0, 0.75, 0.125], ["P", "4b", 0, 0.25, 0.375], ["O", "16h", 0, 0.072, 0.213]]}}, "measured": ["Measured at an unlisted temperature: a = 6.829 Å and c = 5.980 Å (Ni et al., American Mineralogist 80, 21, 1995; COD 9001659). The relaxed volume is 0.4% larger. In the measured cell, the relaxed fractional coordinates put every atom within 0.01 Å of its measured place."], "notes_on_the_results": {"notes": ["Relaxed TmPO₄: space group I4_1/amd, 12 atoms in the primitive cell, 11.67 Å³ per atom, 6.26 g/cm³", "Neighbours: Tm has 8 O (4 at 2.27 and 4 at 2.36 Å) [distorted TmO₈ triangular dodecahedron]. P has 4 O at 1.55 Å. O has 1 P at 1.55 Å and 2 Tm at 2.27 and 2.36 Å. The shortest Tm–Tm distance is 3.73 Å.", "Formation energy: −3.264 eV per atom, from hcp Tm (space group P6_3/mmc), black P (space group Cmce; measured enthalpies start from red P or else from white P, which lies higher) and O₂ molecules.", "Magnetism: no moments survive from a start with parallel spins. Tm's 4f moment is left out, since its 4f electrons are held in the core.", "Band gap (optB88-vdW): 6.07 eV, direct, at Γ."]}, "run_times": {"this_calculation": ["VASP, optB88-vdW single point, 2 runs (12 atoms): 34 s (32 k-points, spin-polarised, light settings) and 48 s (144 k-points) on 16 vCPUs (Intel Xeon).", "The learned potential PET-OMat, finite-difference Hessian to precondition DFT's relaxation (12 atoms): 10 s on 4 vCPUs (Intel Xeon).", "VASP, optB88-vdW relaxation (12 atoms, 32 k-points, 3 steps): 65 s on 16 vCPUs (AMD EPYC).", "VASP, optB88-vdW single point with band energies (12 atoms, 4×4×4 k-mesh, bands at 53 k-points): 59 s on 16 vCPUs (Intel Xeon).", "Together these used 56 vCPU-minutes."]}}